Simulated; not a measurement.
{"formula": "Rh4ZnIn3", "space_group": "P4/mmm", "property": "electric field gradients and quadrupole couplings", "method": {"name": "r²SCAN", "program": "dft", "known_error": "In our tests on 74 crystals, 83 quadrupole couplings of various elements lay typically 10% from the measured ones, and within 25% four times in five, though small ones can be far off."}, "notes": ["The gradients are for atoms at rest. Vzz is the tensor's principal value of largest size. A coupling is the size of eQVzz/h, for the isotope's tabulated quadrupole moment Q (Stone, IAEA, INDC(NDS)-0833, 2021). A site's number counts its element's sites in the structure's order.", "Spin–orbit coupling is left out, which can move the gradients at and beside In. In our tests it moved some heavy elements' by next to nothing, and Bi's in Bi₂Se₃ by over half."], "caution": "Some of these results are doubtful; see the notes after them.", "values": {"sites": {"Rh1": {"Vzz_1e21_V_per_m2": -0.44, "asymmetry": 0.0}, "Rh2": {"Vzz_1e21_V_per_m2": 0.62, "asymmetry": 0.0}, "Zn": {"Vzz_1e21_V_per_m2": 0.24, "asymmetry": 0.0, "isotope": "67Zn", "quadrupole_coupling_size_MHz": 0.702, "highest_NQR_line_MHz": 0.211}, "In1": {"Vzz_1e21_V_per_m2": 0.01}, "In2": {"Vzz_1e21_V_per_m2": -0.3, "asymmetry": 0.0, "Vzz_axis": "along c (towards a neighbouring Zn)", "isotope": "115In", "quadrupole_coupling_size_MHz": 5.6, "highest_NQR_line_MHz": 0.933}}}, "structure": {"cell": {"a": 3.158, "c": 12.552}, "sites": [["Rh", "2g", 0, 0, 0.1139], ["Rh", "2g", 0, 0, 0.3713], ["Zn", "1c", 0.5, 0.5, 0], ["In", "1d", 0.5, 0.5, 0.5], ["In", "2h", 0.5, 0.5, 0.2392]], "relaxed_in": "r²SCAN", "starting_structure": "a calculated one from the Alexandria database"}, "ground_state": {"method": "r²SCAN", "program": "dft", "energy_above_hull_meV_per_atom": 0, "magnetic_order": "none"}, "notes_on_the_results": {"notes": ["At In1, a coarser mesh of k-points changes the gradient by 170%.", "By Löwdin's projections, In1's p orbital along the axis of Vzz holds 0.70 electrons, and the two across it 0.70 each on average; In2's p orbital along the axis of Vzz holds 0.77 electrons, and the two across it 0.71 each on average. These counts move charge from anions to cations, so they compare only between sites with like neighbours, and to about 0.03 electron. In our tests an imbalance of under 0.2 electron followed the gradient poorly.", "At Rh1, Rh2 and Zn, a coarser mesh of k-points may change the gradient by up to a quarter, or by 0.04 × 10²¹ V/m² where it is small.", "At In1 the asymmetry comes out as 0.00, with Vzz along c, and 115In's coupling and highest NQR line as 0.238 and 0.04 MHz. Only Vzz is given as a value, and it shows only that the gradient is near zero, since in a metal so small a one may be mostly the k-mesh's noise."]}, "run_times": {"this_property": ["r²SCAN single point with electric field gradients (8 atoms, 3,240 k-points): 18 s on 16 vCPUs (AMD EPYC).", "r²SCAN single point with electric field gradients (8 atoms, 1,536 k-points): 28 s on 4 vCPUs (AMD EPYC).", "r²SCAN single point (8 atoms, 676 k-points): 23 s on 4 vCPUs (AMD EPYC).", "Together these used 8.2 vCPU-minutes."]}}